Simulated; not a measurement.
{"formula": "TiVO4", "space_group": "Pm", "property": "magnetic ordering temperature, exchange couplings and magnons", "method": {"name": "r²SCAN+U (U = 1.4 eV on Ti and 1 eV on V) fit to collinear orders' energies, with a classical Monte Carlo", "program": "The DFT code and UppASD 6.0.2", "known_error": "On oxides and fluorides with a U it was mostly too low, and came within a quarter of the measured ordering temperature for 7 of 9 in our first test but only 1 of 11 in a second, where it gave 0.1 to 2 times the measured one, and it was far too high for a ferromagnetic iodide."}, "notes": ["These values belong to the calculated collinear order, which may well not be the real one, and another order would have others.", "The couplings are from the energies of collinear orders, with the relaxed crystal held. 26 runs were made, in cells of up to 48 atoms. The k-meshes have 32 to 64 points.", "The Curie–Weiss temperature is much rougher than an ordering temperature, and can have the wrong sign where couplings compete.", "A coupling's neighbours are the number of such pairs that an atom of its first site has, on average.", "With the same couplings, quantum spins S would have mean-field and Curie–Weiss temperatures (S + 1)/S times as large as these classical ones.", "With a U the couplings and magnons may still be too strong. Classical spins order too low, which can hide that in the temperature.", "An element's sites are numbered as they come in the structure.", "The remaining notes are on the crystal's structure and ground state.", "r²SCAN+U can choose the wrong magnetic order, or give one to a crystal that really has none.", "A U can give moments to a compound with one d electron that really has none, as it does the metal SrVO₃, and VO₂, whose ions really pair."], "caution": "The crystal's structure or ground state is in some doubt; see the notes after the results.", "values": {"curie_temperature_K": 30, "mean_field_temperature_K": 42, "curie_weiss_temperature_K": 42, "model_keeps_the_order": true, "magnon_bandwidth_meV": 37, "spin_wave_stiffness_meV_Å2": 62, "exchange_stiffness_pJ_per_m": 0.37, "mean_spins_with_what_they_induce_μB": {"V1": 1.0, "V2": 1.0, "V3": 1.0, "V4": 1.0}, "chief_couplings": [{"pair": "V1–V1", "distance_Å": 3.69, "neighbours": 2, "J_meV": 2.81}, {"pair": "V1–V1", "distance_Å": 3.83, "neighbours": 2, "J_meV": 0.75}, {"pair": "V1–V1", "distance_Å": 5.32, "neighbours": 4, "J_meV": 0.68}, {"pair": "V2–V2", "distance_Å": 3.69, "neighbours": 2, "J_meV": 2.34}, {"pair": "V2–V2", "distance_Å": 3.83, "neighbours": 2, "J_meV": 1.42}, {"pair": "V2–V2", "distance_Å": 5.32, "neighbours": 4, "J_meV": 0.41}, {"pair": "V3–V3", "distance_Å": 3.69, "neighbours": 2, "J_meV": 2.37}, {"pair": "V3–V3", "distance_Å": 3.83, "neighbours": 2, "J_meV": 1.21}, {"pair": "V3–V3", "distance_Å": 5.32, "neighbours": 4, "J_meV": 0.41}, {"pair": "V4–V4", "distance_Å": 3.69, "neighbours": 2, "J_meV": 1.85}, {"pair": "V4–V4", "distance_Å": 3.83, "neighbours": 2, "J_meV": 1.9}, {"pair": "V4–V4", "distance_Å": 5.32, "neighbours": 4, "J_meV": 0.21}, {"pair": "V2–V3", "distance_Å": 5.37, "neighbours": 2, "J_meV": 0.48}, {"pair": "V2–V4", "distance_Å": 5.37, "neighbours": 2, "J_meV": 0.49}, {"pair": "V1–V3", "distance_Å": 5.46, "neighbours": 2, "J_meV": 0.39}, {"pair": "V1–V4", "distance_Å": 5.46, "neighbours": 2, "J_meV": 0.4}]}, "structure": {"cell": {"a": 3.694, "b": 3.829, "c": 19.156, "beta": 90.35}, "sites": [["Ti", "1a", 0, 0, 0], ["Ti", "1a", 0.0137, 0, 0.5], ["Ti", "1b", 0.484, 0.5, 0.25], ["Ti", "1b", 0.5078, 0.5, 0.75], ["V", "1a", 0.4507, 0, 0.8685], ["V", "1a", 0.5468, 0, 0.3685], ["V", "1b", 0.9428, 0.5, 0.1185], ["V", "1b", 0.9585, 0.5, 0.6185], ["O", "1a", 0.0041, 0, 0.3884], ["O", "1a", 0.0071, 0, 0.5994], ["O", "1a", 0.4975, 0, 0.7694], ["O", "1a", 0.4945, 0, 0.9737], ["O", "1a", 0.4953, 0, 0.2694], ["O", "1a", 0.5085, 0, 0.4737], ["O", "1a", 0.9944, 0, 0.8885], ["O", "1a", 0.9909, 0, 0.0994], ["O", "1b", 0.4866, 0.5, 0.1385], ["O", "1b", 0.4968, 0.5, 0.3494], ["O", "1b", 0.5022, 0.5, 0.6385], ["O", "1b", 0.4987, 0.5, 0.8494], ["O", "1b", 0.9896, 0.5, 0.0194], ["O", "1b", 0.9876, 0.5, 0.2237], ["O", "1b", 1.0034, 0.5, 0.5194], ["O", "1b", 1.0023, 0.5, 0.7237]], "relaxed_in": "r²SCAN+U (U = 1.4 eV on Ti and 1 eV on V)", "starting_structure": "a calculated one from the Alexandria database"}, "ground_state": {"method": "r²SCAN+U", "program": "dft", "energy_above_hull_meV_per_atom": 28, "magnetic_order": "ferromagnetic", "kind_of_order_is_decided_in_this_method": false}, "notes_on_the_results": {"notes": ["They are fitted to E = −Σ J e·e over pairs of unit vectors, so a positive J favours parallel spins. There are 16 couplings, out to 5.5 Å, which take in those of longer bonds. The fit misses the energies by 0.02 meV per spin, where those energies span 8.2 meV per spin.", "All of one atom's couplings add up to: V1 +11.4, V2 +11.1, V3 +10.5, V4 +10.1 meV.", "In the model this order is stable against every small turn, so no spiral, canting or other order lies lower.", "The magnons are from linear spin-wave theory without anisotropy. Their stiffness is the geometric mean of three principal values that run from 39 to 90 meV Å².", "The remaining notes are on the crystal's structure and ground state.", "Another structure of this formula, one from Alexandria in space group C2/m, lies 23 meV per atom below the crystal.", "The magnetic order is undecided, since the lowest states are too close to rank with confidence."]}, "run_times": {"this_property": ["r²SCAN+U single point, 26 runs (spin-polarised): from 21 s (24 atoms, 64 k-points) to 84 s (48 atoms, 36 k-points) on 16 vCPUs (AMD EPYC), summing to 22 min.", "UppASD, classical Heisenberg Monte Carlo temperature scan with the model's ground state and spin waves (4 spins and 24 couplings per cell, supercells of some thousands of spins): 59 s on 16 vCPUs (AMD EPYC).", "Together these used 6.2 vCPU-hours."]}}